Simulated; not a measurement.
{"formula": "Sn2O3", "space_group": "C2/m", "property": "effective masses", "method": {"name": "r²SCAN+rVV10 without spin–orbit coupling or phonons, as the bare bands' conductivity masses, averaged over each edge's carriers at 300 K", "program": "The DFT code and BoltzTraP2 26.3.1", "known_error": "In our tests against HSE06 with spin–orbit coupling, r²SCAN's mean masses were 8% off for the electrons of 12 semiconductors and 13% off for the holes of nine, which were mostly too light."}, "notes": ["A carrier's mass is the harmonic mean over directions.", "The distance to the next band is the least at one k-point, among the states within 0.1 eV of the edge.", "Coordinates of k are in the reciprocal axes of the conventional cell.", "The remaining notes are on the crystal's structure and ground state.", "The gap in r²SCAN+rVV10 is typically 20 to 30% too narrow, by our tests."], "caution": "The crystal's structure or ground state is in some doubt; see the notes after the results.", "structure": {"cell": {"a": 14.534, "b": 3.213, "c": 7.874, "beta": 121.63}, "sites": [["Sn", "4i", 0.1198, 0, 0.359], ["Sn", "4i", 0.3504, 0, 0.1784], ["O", "4i", 0.1342, 0, 0.6418], ["O", "4i", 0.1802, 0, 0.0165], ["O", "4i", 0.4898, 0, 0.7292]], "relaxed_in": "r²SCAN+rVV10", "starting_structure": "a calculated one from the Alexandria database"}, "values": {"electron_mass_mₑ": 0.37, "electron_masses_by_direction_mₑ": {"at 13° from the normal to the bc plane": 0.31, "along b": 0.39, "at 13° from c": 0.45}, "electron_mass_within_layers_mₑ": 0.38, "electron_density_of_states_mass_mₑ": 0.58, "effective_density_of_conduction_states_at_300_K_per_cm3": 1.1e+19, "conduction_bottom_at": "near k = (0.68, 0, −0.46)", "distance_to_the_next_conduction_band_eV": 0.88, "hole_mass_mₑ": 1.0, "hole_masses_by_direction_mₑ": {"along b": 0.55, "at 3° from c": 1.0, "at 3° from the normal to the bc plane": 9.1}, "hole_mass_within_layers_mₑ": 0.93, "hole_density_of_states_mass_mₑ": 3.6, "effective_density_of_valence_states_at_300_K_per_cm3": 1.7e+20, "valence_top_at": "near k = (0.98, 0.4, −0.5)", "distance_to_the_next_valence_band_eV": 0.76}, "ground_state": {"method": "r²SCAN+rVV10", "program": "dft", "energy_above_hull_meV_per_atom": 122, "magnetic_order": "none"}, "notes_on_the_results": {"notes": ["The remaining notes are on the crystal's structure and ground state.", "Another structure of this formula, one from OQMD in space group R-3, lies 37 meV per atom below the crystal."]}, "run_times": {"this_property": ["r²SCAN+rVV10 single point with band energies, 5 runs (10 atoms, 81 k-points): from 7 s (bands at 104 k-points) to 10 s (bands at 320 k-points) on 16 vCPUs (AMD EPYC), summing to 42 s.", "r²SCAN+rVV10 single point with band energies (10 atoms, 81 k-points, bands at 2 k-points): 6 s on 4 vCPUs (AMD EPYC).", "BoltzTraP2, band interpolation and Boltzmann transport (10 atoms, 3 bands, 609 irreducible k-points): 7 s on 4 vCPUs (AMD EPYC).", "Together these used 12 vCPU-minutes."]}}